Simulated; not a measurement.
{"formula": "AuCrGeSe3", "space_group": "Cmcm", "property": "infrared spectrum", "method": {"name": "r²SCAN, from the harmonic vibrations at Γ and the Born charges, with those charges from Berry phases, and with the electronic permittivity in PBEsol+U (U = 2.8 eV on Cr)", "program": "dft", "known_error": "In our tests of r²SCAN on 200 measured infrared and Raman lines of 41 crystals, half of the frequencies were within 1.6% and nine in ten within 7%, soft ones worst, but no intensity was compared with a measurement; none of those tests was on a magnet."}, "notes": ["By symmetry, the optical modes are 5Ag + 4B1g + B2g + 5B3g, seen in Raman spectra alone; 6B1u + 6B2u + 4B3u, seen in infrared spectra alone; and 2Au, seen in neither.", "Only a few kinds of bond are examined in naming a mode's motion, so it may also stretch others.", "The lines are at their harmonic, transverse frequencies. Stability away from Γ wasn't calculated. Intensities are areas, averaged over directions and for a mole of the formula as it's written. A relative one has the largest as 100, and is null where symmetry forbids the line. Brackets give the direction of the field that is absorbed. Only the main shares of the kinetic energy are given.", "The values leave out spin–orbit coupling.", "The remaining notes are on the crystal's structure and ground state.", "r²SCAN can choose the wrong magnetic order, or give one to a crystal that really has none."], "caution": "Some of these results are doubtful; see the notes after them.", "values": {"infrared_active_lines": 16, "strongest_line_cm-1": 228, "its_intensity_km_per_mol": 268, "total_intensity_km_per_mol": 1532, "highest_polar_longitudinal_frequency_cm-1": 275, "lines": [{"frequency_cm-1": 37, "symmetry": "B1u (∥ c)", "relative_intensity": 49, "raman_active": false, "kinetic_energy": "Se 42%, Ge 38%, Cr 16%"}, {"frequency_cm-1": 47, "symmetry": "B1g", "relative_intensity": null, "raman_active": true, "kinetic_energy": "Au 93%"}, {"frequency_cm-1": 52, "symmetry": "Ag", "relative_intensity": null, "raman_active": true, "kinetic_energy": "Au 83%"}, {"frequency_cm-1": 56, "symmetry": "B3u (∥ a)", "relative_intensity": 0, "raman_active": false, "kinetic_energy": "Au 59%, Se 30%"}, {"frequency_cm-1": 58, "symmetry": "B3g", "relative_intensity": null, "raman_active": true, "kinetic_energy": "Au 50%, Se 26%, Ge 25%"}, {"frequency_cm-1": 58, "symmetry": "Au", "relative_intensity": null, "raman_active": false, "kinetic_energy": "Se 78%, Cr 22%"}, {"frequency_cm-1": 74, "symmetry": "B1g", "relative_intensity": null, "raman_active": true, "kinetic_energy": "Ge 56%, Se 37%"}, {"frequency_cm-1": 78, "symmetry": "B2u (∥ b)", "relative_intensity": 0, "raman_active": false, "kinetic_energy": "Au 63%, Se 26%"}, {"frequency_cm-1": 82, "symmetry": "B3u (∥ a)", "relative_intensity": 9, "raman_active": false, "kinetic_energy": "Ge 50%, Se 38%"}, {"frequency_cm-1": 86, "symmetry": "B1u (∥ c)", "relative_intensity": 70, "raman_active": false, "kinetic_energy": "Se 42%, Ge 41%, Cr 16%"}, {"frequency_cm-1": 95, "symmetry": "B3g", "relative_intensity": null, "raman_active": true, "kinetic_energy": "Ge 73%, Au 18%"}, {"frequency_cm-1": 106, "symmetry": "Ag", "relative_intensity": null, "raman_active": true, "kinetic_energy": "Se 49%, Ge 35%, Au 16%"}, {"frequency_cm-1": 115, "symmetry": "B2u (∥ b)", "relative_intensity": 9, "raman_active": false, "kinetic_energy": "Se 61%, Ge 26%"}, {"frequency_cm-1": 121, "symmetry": "B1u (∥ c)", "relative_intensity": 0, "raman_active": false, "kinetic_energy": "Se 45%, Au 35%"}, {"frequency_cm-1": 139, "symmetry": "B1g", "relative_intensity": null, "raman_active": true, "kinetic_energy": "Se 63%, Ge 37%"}, {"frequency_cm-1": 141, "symmetry": "B2g", "relative_intensity": null, "raman_active": true, "kinetic_energy": "Se 100%"}, {"frequency_cm-1": 144, "symmetry": "B3u (∥ a)", "relative_intensity": 61, "raman_active": false, "kinetic_energy": "Se 64%, Ge 36%"}, {"frequency_cm-1": 146, "symmetry": "B1g", "relative_intensity": null, "raman_active": true, "kinetic_energy": "Se 97%"}, {"frequency_cm-1": 157, "symmetry": "B3g", "relative_intensity": null, "raman_active": true, "kinetic_energy": "Se 96%"}, {"frequency_cm-1": 159, "symmetry": "Ag", "relative_intensity": null, "raman_active": true, "kinetic_energy": "Se 94%"}, {"frequency_cm-1": 170, "symmetry": "B3g", "relative_intensity": null, "raman_active": true, "kinetic_energy": "Se 93%", "motion": "stretches Cr–Se"}, {"frequency_cm-1": 181, "symmetry": "B2u (∥ b)", "relative_intensity": 15, "raman_active": false, "kinetic_energy": "Cr 53%, Se 45%", "motion": "stretches Cr–Se"}, {"frequency_cm-1": 192, "symmetry": "Ag", "relative_intensity": null, "raman_active": true, "kinetic_energy": "Se 69%, Ge 30%"}, {"frequency_cm-1": 203, "symmetry": "B2u (∥ b)", "relative_intensity": 58, "raman_active": false, "kinetic_energy": "Ge 50%, Se 49%"}, {"frequency_cm-1": 203, "symmetry": "B1u (∥ c)", "relative_intensity": 48, "raman_active": false, "kinetic_energy": "Cr 49%, Se 45%", "motion": "stretches Cr–Se"}, {"frequency_cm-1": 219, "symmetry": "Ag", "relative_intensity": null, "raman_active": true, "kinetic_energy": "Se 81%, Ge 19%"}, {"frequency_cm-1": 228, "symmetry": "B1u (∥ c)", "relative_intensity": 100, "raman_active": false, "kinetic_energy": "Se 57%, Cr 23%, Au 20%", "motion": "stretches Au–Se"}, {"frequency_cm-1": 232, "symmetry": "B3g", "relative_intensity": null, "raman_active": true, "kinetic_energy": "Se 76%, Au 24%", "motion": "stretches Au–Se"}, {"frequency_cm-1": 234, "symmetry": "B2u (∥ b)", "relative_intensity": 2, "raman_active": false, "kinetic_energy": "Se 54%, Cr 40%"}, {"frequency_cm-1": 245, "symmetry": "B3u (∥ a)", "relative_intensity": 97, "raman_active": false, "kinetic_energy": "Cr 74%, Se 26%", "motion": "stretches Cr–Se"}, {"frequency_cm-1": 247, "symmetry": "Au", "relative_intensity": null, "raman_active": false, "kinetic_energy": "Cr 78%, Se 22%", "motion": "stretches Cr–Se"}, {"frequency_cm-1": 271, "symmetry": "B2u (∥ b)", "relative_intensity": 49, "raman_active": false, "kinetic_energy": "Cr 78%, Se 22%", "motion": "stretches Cr–Se"}, {"frequency_cm-1": 271, "symmetry": "B1u (∥ c)", "relative_intensity": 3, "raman_active": false, "kinetic_energy": "Cr 72%, Se 27%", "motion": "stretches Cr–Se"}]}, "structure": {"cell": {"a": 3.75, "b": 13.601, "c": 10.141}, "sites": [["Au", "4c", 0, 0.3287, 0.25], ["Cr", "4a", 0, 0, 0], ["Ge", "4c", 0, 0.6811, 0.25], ["Se", "4c", 0, 0.0467, 0.25], ["Se", "8f", 0, 0.3736, 0.0152]], "relaxed_in": "r²SCAN", "starting_structure": "a calculated one from the Open Quantum Materials Database"}, "ground_state": {"method": "r²SCAN", "program": "dft", "energy_above_hull_meV_per_atom": 81, "magnetic_order": "antiferromagnetic"}, "notes_on_the_results": {"notes": ["Those differ slightly, which adds to the error of any difference between the runs, and can by itself fail a check.", "HSE06 gave no electronic permittivity. The response to a field didn't converge with the k-points of our usual mesh, and no finer one was run. So PBEsol stood in for HSE06, with a U of 2.8 eV on Cr. In our tests PBEsol+U's value was 8 to 34% above HSE06's in seven magnets, and 81% in one with a narrow gap, so it doesn't compare well with another crystal's in HSE06.", "The second strongest line, at 245 cm⁻¹, is 97% as strong as the strongest, so a small error could make them change places.", "The Born charges, as means over directions and each element's atoms, are 0.77 for Au, 2.30 for Cr, 3.55 for Ge and −2.21 for Se. A line's dipole needn't follow from the mean Born charges, since their principal values run from −0.03 to 2.18 for Au, from 0.66 to 3.35 for Cr, from 2.72 to 4.74 for Ge and from −3.19 to −1.46 for Se.", "The remaining notes are on the crystal's structure and ground state.", "Without a U, the gap in r²SCAN of a compound with moments on an open d shell can be several times too narrow."]}, "run_times": {"this_property": ["r²SCAN finite-difference Γ-point phonons with their ground state (24 atoms, 84 k-points, spin-polarised): 16 min on 16 vCPUs (AMD EPYC).", "r²SCAN single point with Berry-phase polarisation, 16 runs (24 atoms, 120 k-points, spin-polarised): 51 s to 2.9 min each on 16 vCPUs, summing to 22 min.", "HSE06 single point (24 atoms, 20 k-points, spin-polarised): 86 s on 16 vCPUs (AMD EPYC).", "HSE06 DFPT permittivity and Born charges with their ground state (24 atoms, 20 k-points, spin-polarised): 2.0 h on 32 vCPUs (Intel Xeon).", "PBEsol+U single point, 12 runs (24 atoms, spin-polarised): from 11 s (12 k-points, light settings) to 82 s (20 k-points) on 4 vCPUs, summing to 8.4 min.", "PBEsol+U single point (24 atoms, 84 k-points, spin-polarised): 41 s on 16 vCPUs (Intel Xeon).", "PBEsol+U search for the lowest filling of the orbitals, 2 runs (24 atoms, 6 k-points, spin-polarised, light settings): 14 to 27 s each on 4 vCPUs.", "PBEsol+U single point with band energies, 4 runs (24 atoms, 84 k-points, spin-polarised): from 50 s (bands at 78 k-points) to 72 s (bands at 49 k-points) on 16 vCPUs, summing to 4.0 min.", "PBEsol+U DFPT permittivity and Born charges with their ground state (24 atoms, 84 k-points, spin-polarised): 55 min on 32 vCPUs (Intel Xeon).", "r²SCAN finite-difference Γ-point phonons with their ground state (24 atoms, 320 k-points, spin-polarised): 92 min on 32 vCPUs (Intel Xeon).", "Together these used 156 vCPU-hours."]}}